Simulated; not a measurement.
{"formula": "Ba2VN3", "space_group": "Cmce", "property": "point defect", "of": {"defect": "N vacancy", "site": ["N", "8f", 0, 0.0961, 0.3658]}, "method": {"name": "r²SCAN supercell at one k-point, searched from several starting structures in PBEsol, relaxed in VASP, given its energies by single points in our DFT code, corrected for its size, and set against HSE06's band edges", "program": "VASP 6.6.1 for the supercells' structures, with our DFT code for their energies, our DFT code for the band edges and the permittivity, and pydefect 0.10.1 for the correction", "known_error": "Seven anion vacancies' levels were 0.6 eV from measured ones on average; formation energies were 0.5 eV off for Schottky and Frenkel pairs, nearly all in halides, and a like calculation of neutral oxygen vacancies was 0.8 eV off. All those tests but the oxygen vacancies' had VASP's energies for the supercells, and not our DFT code's. The cells weren't relaxed again in our DFT code, which would usually change the energies only slightly. A capture's relaxation and emission peak are more sensitive to that."}, "notes": ["The remaining notes are on the crystal's structure and ground state.", "The gap in r²SCAN is typically 20 to 30% too narrow, by our tests."], "caution": "Some of these results are doubtful; see the notes after them.", "values": {"host_band_gap_eV": 2.4, "stable_charges": [2, 1, 0], "further_charges_may_be_stable": true, "transition_levels": [{"charges": "+2/+1", "above_valence_band_eV": 1.03, "below_conduction_band_eV": 1.37}, {"charges": "+1/0", "above_valence_band_eV": 2.38, "below_conduction_band_eV": 0.02, "kind": "shallow donor"}], "formation_energy_with_fermi_level_at_valence_band_top_eV": {"+2": -2.36, "+1": -1.33, "0": 1.05}, "formation_energy_with_fermi_level_in_mid_gap_eV": -0.13, "growth_for_these_energies": {"favours_the_defect": "most", "chemical_potentials_from_elements_at_0_K_eV": {"N": -2.46}, "in_equilibrium_with": ["elemental Ba", "solid V₂N from the Materials Project"]}, "opposite_growth": {"chemical_potentials_from_elements_at_0_K_eV": {"N": -1.03}, "in_equilibrium_with": ["N₂ gas at 1000 K and 1 bar"], "adds_to_formation_energy_eV": 1.43}, "unpaired_electrons": {"+2": 1, "+1": 0}, "capture_of_a_carrier": {"charge_before": 2, "captures": "electron", "zero_phonon_line_eV": 1.37, "relaxation_energy_eV": 0.32, "mean_phonon_energy_meV": 69, "huang_rhys_factor": null, "classical_barrier_to_nonradiative_capture_eV": null, "emission_peak_if_radiative_eV": 1.05, "emission_width_at_300_K_eV": 0.38}}, "structure": {"cell": {"a": 5.885, "b": 11.576, "c": 12.998}, "sites": [["Ba", "8f", 0, 0.0558, 0.1456], ["Ba", "8f", 0, 0.1411, 0.5775], ["V", "8f", 0, 0.245, 0.3321], ["N", "8e", 0.25, 0.277, 0.25], ["N", "8f", 0, 0.0961, 0.3658], ["N", "8f", 0, 0.1665, 0.9426]], "relaxed_in": "r²SCAN", "starting_structure": "a calculated one from the Materials Project"}, "ground_state": {"method": "r²SCAN", "program": "our DFT code", "energy_above_hull_meV_per_atom": 0, "magnetic_order": "none"}, "notes_on_the_results": {"notes": ["Charges from +3 to +1 were calculated, in a supercell of 72 atoms whose images lie 10.6 Å apart. There, at one mean-value k-point, away from Γ, VASP relaxed six defect structures with PBEsol, and then, with r²SCAN, the best at each charge that the defect held. A relaxation stops, often at its first step in the second functional, once it is predicted to gain under 4 meV more in the first or 8 meV in the second, and that gain is counted. One that runs out of steps may have up to 50 meV left. The size correction (after Kumagai and Oba) uses a static permittivity of 18 to 26 by axis. Of three sites it is on the one that is lowest at a charge of +3, by 0.16 and 1.12 eV in PBEsol. Its other charges were started only there, and on another site its levels may differ.", "Aligned by the mean electrostatic potential, HSE06's valence-band top lies 0.40 eV below r²SCAN's, and its conduction-band bottom 0.26 eV above r²SCAN's, whose gap is 1.75 eV with the supercell's settings. Unless it is said below, a deep level stays put while those edges move, so its depth changes by that edge's shift.", "The formation energies and levels are from single points in our DFT code with r²SCAN, at the same k-point, on the structures that VASP relaxed: the perfect cell's and the defect's at charges of +3, +2 and +1. The elements' energies are our DFT code's too, as the chemical potentials are. The structures, the spins, the orbitals that decide which states count, the band masses and the relaxation that follows a capture are VASP's. So are r²SCAN's own gap and band edges above.", "The level (+1/0) is shallow: no supercell had that charge, and a hydrogen-like model with a calculated band mass of 0.66 free-electron masses binds it by roughly 0.02 eV.", "At a charge of +2, with one unpaired electron and 68% of the atoms' spin on one V, its nearest V (at first 1.78 Å away) moves about 0.1 Å outwards. At a charge of +1, its nearest V (at first 1.78 Å away) moves about 0.15 Å outwards.", "At a charge of +2 the defect can capture an electron from the conduction-band bottom, which frees 1.37 eV. The atoms then move, by 1.9 amu^½ Å in mass-weighted distance, and give 0.32 eV to phonons, so the emission peaks at 1.05 eV. Of that relaxation, 0.21 eV is the correction for the cell's size, mostly for the ions' polarisation beyond it. The motion and its forces are only those within the cell. By the forces that set off that motion, the phonons' mean energy is 69 meV. That makes the band 0.35 eV wide at half its height in the cold, and 0.38 eV at 300 K. The classical barrier to capture and the Huang–Rhys factor are too sensitive to the small forces that were left on the initial structure to be given. Any error in HSE06's gap passes into these energies. Stiff modes rule the phonons' mean energy, so a Huang–Rhys factor made from it would be a lower bound. In our tests in GaN, this method's emission peaks were 0.15 to 0.9 eV too low.", "No run was made at a charge of 0, so a deeper state there isn't ruled out. No run was made at a negative charge, since the search stops where PBEsol shows no level of the defect's own for more electrons, so such a state isn't ruled out.", "These numbers aren't settled, and are only for information. With the Fermi level at the valence-band top, the formation energy came out at −2.01 eV at a charge of +3.", "N₂ is taken as no richer than at 1000 K and 1 bar, and all else is at 0 K. With the Fermi level less than 1.33 eV above the valence-band top its energy is below zero, so it would form until it had pushed the Fermi level back.", "HSE06 often makes so wide a gap too narrow, by a few tenths of an eV or, in the widest, by over 2 eV, so levels may lie further from one edge or both than is given, and one just inside the true gap may be missed. The edges' error also passes into the formation energies of charged states, and of those with a shallow or localised carrier.", "The remaining notes are on the crystal's structure and ground state.", "Learned potentials relaxed some other structures of this formula and put them higher, and DFT didn't calculate them, so one may still be lower."]}, "run_times": {"this_property": ["Our DFT code, r²SCAN single point (24 atoms, 24 k-points): 13 s on 4 vCPUs (AMD EPYC).", "Our DFT code, HSE06 single point with band energies (24 atoms, 24 k-points, bands at 1 k-point): 3.1 min on 16 vCPUs (AMD EPYC).", "Our DFT code, r²SCAN single point with band energies (24 atoms, 75 k-points, bands at 4 k-points): 8 s on 16 vCPUs (AMD EPYC).", "Our DFT code, r²SCAN DFPT Γ-point phonons, permittivity and Born charges with their ground state (24 atoms, 48 k-points, further k-points of its own for the field's response): 1.9 min on 16 vCPUs (AMD EPYC).", "pydefect, finite-size charge corrections, 12 runs: 2 to 3 s each on 4 vCPUs (AMD EPYC), summing to 26 s.", "Our DFT code, r²SCAN single point, 4 runs (1 k-point): from 27 s (72 atoms) to 95 s (71 atoms, charged cell) on 4 vCPUs (Intel Xeon), summing to 3.7 min.", "Its runs, timed or not, include those on the perfect crystal, and any on an element, but not those behind its hull of competing phases."]}}